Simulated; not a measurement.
{"formula": "La4SnSi3", "space_group": "Cm", "property": "magnetic ground state among collinear orders", "method": {"name": "r²SCAN", "program": "dft", "known_error": "On metals with no moment on V to Ni or in an f shell in our tests, it told rightly whether a magnet has a net moment or is an antiferromagnet in 4 of 7, gave moments to 7 of 18 that have no magnetic order, and made weak magnets' moments several times too large. Its competing phases and elements may have used any of our builds. Put on one zero, their energies agreed within 0.13 meV per atom in nine of ten, but about one magnetic run in fifty ended in another state."}, "notes": ["The moments are spins alone, and a site's is that within a sphere whose radius is about 0.4 of its atom's shortest bond.", "A label such as La1 counts that element's sites, in the structure's order.", "The values leave out spin–orbit coupling."], "caution": "Some of these results are doubtful; see the notes after them.", "values": {"magnetic_order": "antiferromagnetic", "kind_of_order_is_decided_in_this_method": true, "net_moment_μB_per_formula_unit": 0.0, "site_moments_μB": {"La1": [0.04, -0.04], "La2": [0.05, -0.05], "La3": [0.07, -0.07], "La4": [0.11, -0.11], "Si1": [0.01, -0.01], "Si2": [0.01, -0.01]}, "list_of_orders": [{"order": "the ground state's order (spins opposed in all of the La3–La4 pairs at 4.34 Å and all at 6.95 Å)", "energy_meV_per_magnetic_atom": -5.9}, {"order": "spins opposed in all of the La3–La4 pairs at 4.34 Å and none at 6.95 Å", "energy_meV_per_magnetic_atom": -1.1}, {"order": "parallel spins", "energy_meV_per_magnetic_atom": 0}]}, "structure": {"cell": {"a": 13.804, "b": 4.67, "c": 6.811, "beta": 90.59}, "sites": [["La", "2a", 0, 0, 0], ["La", "2a", 0.1006, 0, 0.5064], ["La", "2a", 0.2676, 0, -0.0014], ["La", "2a", 0.8189, 0, 0.5264], ["Sn", "2a", 0.4484, 0, 0.3161], ["Si", "2a", 0.4553, 0, 0.7134], ["Si", "2a", 0.6361, 0, 0.8225], ["Si", "2a", 0.6461, 0, 0.1888]], "relaxed_in": "r²SCAN", "starting_structure": "a calculated one from the Open Quantum Materials Database"}, "ground_state": {"method": "r²SCAN", "program": "dft", "energy_above_hull_meV_per_atom": 29}, "notes_on_the_results": {"notes": ["By their coarse meshes of k-points, the list's energies can be several meV off.", "Spins are parallel out to 4.04 Å, and opposed in all of the La3–La4 pairs at 4.34 Å and in none of the La3–La3 pairs at 4.67 Å. Each spin is spread over several atoms or lies between them. The spin density's absolute value adds up to 0.94 μB per formula unit, and the moments within atomic spheres, without their signs, to 0.30. The state that counts as parallel spins has a net moment of 0.69 μB per formula unit. DFT often gives a metal weak moments that the real one lacks, so this one's may not be real.", "This is the lowest state found from 15 collinear starts. The list's distances and energies, per magnetic atom, are from rougher runs with fewer k-points, on the structure relaxed from parallel spins. With the full k-points, and relaxed only where that promised a gain, this state lies 5.4 meV per magnetic atom below parallel spins. Relaxing this order promised next to no gain, so its structure is the one to which the parallel start relaxed. Most of the moment lies outside the spheres of the atoms that count as magnetic, so these energies aren't couplings between those atoms' spins. The list leaves out the starts that lost their opposed spins, or that were compared only on other k-points. The atoms that count as magnetic here are half of the La.", "Another opposed order of its spins, which wasn't relaxed, may lie as low, and would have somewhat different moments and bands."]}}